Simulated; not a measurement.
{"formula": "V3O4F2", "space_group": "P-1", "property": "orbital make-up of the electronic states", "method": {"name": "r²SCAN+U (U = 1 eV on V), with Löwdin's projections of the states", "program": "our DFT code", "known_error": "In our tests on eleven compounds of Cr to Ni, VASP's U, which acts on other orbitals than our DFT code's, gave the d states 1 to 9 points more of the valence edge, in one made the lowest empty state another band's, and moved the d states' centre up by up to 0.4 eV and the anion's p down by up to 0.6 in the five where those were compared, while another choice of orbitals often changes a share by 10 to 60% of itself."}, "notes": ["Our DFT code projects the states on free atoms' orbitals, made orthogonal by Löwdin's method, and our own script averages over energy, so counts and shares are approximate.", "A shell's centre is the mean energy of the middle 80% of its filled states, over all its element's atoms, and its marks are the means around their 10% and 90% points. Its count includes its share of the bonds, so a formally empty shell has one too.", "What a shell has below the lowest energy that is counted, as in the 2s bands of N, O and F, is left out, so its count can be short.", "Energies are from the Fermi level, and states are counted down to −12 eV. A shell may have gaps between its marks, so its centre is a mean and needn't be a level. Weight in a distant band can pull a mark far out, and the centre too.", "The U lowers the filled states of the shell that it acts on and raises the empty ones, so these figures depend on its size.", "Densities of states are of both spins, and are converged to about 5%, except beside narrow peaks and in dips. Those at the Fermi level are averaged over about 0.1 eV, so beside a steep edge they take in its tail.", "The rest of the states lies in shells that aren't named, such as most elements' outer s, or in no orbital, as between the atoms. Most metals' empty p shells aren't projected on, so their neighbours' counts and shares take in part of that weight.", "The remaining notes are on the crystal's structure and ground state.", "r²SCAN+U can choose the wrong magnetic order, or give one to a crystal that really has none."], "caution": "The crystal's structure or ground state is in some doubt; see the notes after the results.", "values": {"filled_shells": {"V 3d": {"electrons_per_atom": 3.0, "centre_eV": -3.19, "lower_mark_eV": -7.0, "upper_mark_eV": -0.5}, "O 2p": {"electrons_per_atom": 4.9, "centre_eV": -4.65, "lower_mark_eV": -6.6, "upper_mark_eV": -2.9}, "F 2p": {"electrons_per_atom": 5.6, "centre_eV": -6.73, "lower_mark_eV": -7.9, "upper_mark_eV": -4.8}}, "states_at_the_fermi_level_per_eV_per_atom": 0.031, "mean_states_per_eV_per_atom_in_ranges_from_the_fermi_level": {"−1.5 to 0 eV": 0.36, "−0.3 to 0 eV": 0.12, "0 to 0.3 eV": 0.16, "0 to 1.5 eV": 0.23}, "shares_at_the_fermi_level_percent": {"V 3d": 84, "O 2p": 13, "F 2p": 2, "the rest": 2}, "states_at_the_fermi_level_per_eV_per_atom_of_its_element": {"V 3d": 0.077, "O 2p": 0.009, "F 2p": 0.002}}, "structure": {"cell": {"a": 5.475, "b": 5.493, "c": 7.148, "alpha": 72.97, "beta": 72.11, "gamma": 72.35}, "sites": [["V", "1a", 0, 0, 0], ["V", "1b", 0, 0, 0.5], ["V", "2i", 0.2945, 0.3699, 0.1518], ["V", "2i", 0.3528, 0.3527, 0.6689], ["O", "2i", 0.0223, 0.6436, 0.1752], ["O", "2i", 0.1085, 0.1094, 0.1955], ["O", "2i", 0.3064, 0.7074, 0.5005], ["O", "2i", 0.4337, 0.439, 0.8747], ["F", "2i", 0.2332, 0.2465, 0.4601], ["F", "2i", 0.3778, 0.9584, 0.8249]], "relaxed_in": "r²SCAN+U (U = 1 eV on V)", "starting_structure": "a calculated one from the Materials Project"}, "ground_state": {"method": "r²SCAN+U", "program": "our DFT code", "energy_above_hull_meV_per_atom": 12, "magnetic_order": "ferromagnetic"}, "notes_on_the_results": {"notes": ["Within 1.5 eV of the Fermi level the density of states, per eV and atom and averaged over about 0.1 eV, is highest (0.62) at −1.05 eV. It stays above half of that from −1.33 to −0.28 eV. Within 1.5 eV of the Fermi level it is lowest (0.031) at the Fermi level.", "The remaining notes are on the crystal's structure and ground state.", "Another structure of this formula, one from the Materials Project in space group Pmn2_1, lies 11 meV per atom below the crystal.", "The electrons with a U may settle in several states, and this is the lowest that a search found in this cell.", "The crystal comes out as a metal with its U, which suits insulators: a U favours moments, and an order of charges or orbitals that would open a gap can be missed."]}, "run_times": {"this_property": ["Our DFT code, r²SCAN+U single point with density of states (18 atoms, 294 k-points, 1,690-point k-mesh for the density of states, spin-polarised): 6.1 min on 16 vCPUs (Intel Xeon)."]}}